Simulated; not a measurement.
{"formula": "Zr4Fe3Ru", "space_group": "P4/mmm", "property": "Mössbauer parameters", "of": {"nucleus": "99Ru"}, "method": {"name": "r²SCAN", "program": "dft", "known_error": "In our tests its isomer shifts missed 11 measured ones by 0.06 mm/s on average, of a range of 1.9."}, "notes": ["The parameters are for atoms at rest. Velocities are for the γ ray of 89.4 keV. The coupling is eQVzz, for the excited level's tabulated quadrupole moment Q of +231 mb (Stone, IAEA, INDC(NDS)-0833, 2021).", "The hyperfine field rests on the calculated magnetic order, leaves out its orbital and dipolar parts, which can be as large, and isn't given as a value. In our tests on two oxides, with parallel spins, it was 0.9 and 2.9 times the measured one.", "The isomer shift is against Ru metal, from the density at the nucleus by a straight line that is fitted to the measured shifts of 11 sites. Four of those are complex ions, which we calculated in salts of our own choice. We haven't compared this nucleus's calculated couplings with measured ones.", "The gradients are those of the magnetic state, whose order, uneven filling of the orbitals or slight distortion can give a site a gradient or an asymmetry that the structure's symmetry forbids.", "The remaining notes are on the crystal's structure and ground state.", "r²SCAN puts the magnetic metals Cr, Fe and Co too low in energy beside many of their compounds, so one that has been made can seem unstable, most of all where that element is among its competing phases.", "r²SCAN can give a metal moments that are too large, or that the real one lacks, and can choose the wrong order."], "caution": "Some of these results are doubtful; see the notes after them.", "structure": {"cell": {"a": 3.22, "c": 12.712}, "sites": [["Zr", "2g", 0, 0, 0.1236], ["Zr", "2g", 0, 0, 0.3705], ["Fe", "1c", 0.5, 0.5, 0], ["Fe", "2h", 0.5, 0.5, 0.2479], ["Ru", "1d", 0.5, 0.5, 0.5]], "relaxed_in": "r²SCAN", "starting_structure": "a calculated one from the Alexandria database"}, "values": {"sites": {"Ru": {"isomer_shift_mm_per_s": -0.01, "quadrupole_coupling_mm_per_s": 0.02, "contact_hyperfine_field_T": null}}}, "ground_state": {"method": "r²SCAN", "program": "dft", "energy_above_hull_meV_per_atom": 88, "magnetic_order": "antiferromagnetic"}, "notes_on_the_results": {"notes": ["At Ru, a coarser mesh of k-points changes the quadrupole coupling by 0.01 mm/s.", "So its gradient, in 10²¹ V/m², isn't given as a value: Vzz = +0.199 along c and η = 0.", "At Ru the calculation gives a contact hyperfine field of zero.", "By Löwdin's projections, Ru's d orbitals hold 7.44 electrons, and dxy + dx²−y² − (dxz + dyz)/2 − dz² is +0.01, with z along the axis of Vzz. These counts move charge from anions to cations, so they compare only between sites with like neighbours, and to about 0.03 electron. A positive imbalance makes Vzz more positive, but uneven p orbitals, which aren't counted, often outweigh it."]}, "run_times": {"this_property": ["r²SCAN single point with electric field gradients, 2 runs (16 atoms, spin-polarised): 48 s (324 k-points) and 69 s (784 k-points) on 16 vCPUs (AMD EPYC).", "r²SCAN single point (16 atoms, 338 k-points, spin-polarised): 48 s on 16 vCPUs (AMD EPYC).", "Together these used 44 vCPU-minutes."]}}